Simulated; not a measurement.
{"formula": "Co4SbAs3", "space_group": "Pm", "property": "band gap", "method": {"name": "HSE06, without phonons or spin–orbit coupling", "program": "dft", "known_error": "In our tests HSE06 closed several narrow gaps, of up to 0.3 eV, and an optical one of 0.75 eV. A zero can also be false where the real crystal has a lower symmetry."}, "notes": ["The run keeps the crystal's symmetry, so it could miss a gap that needs orbitals or charges to order.", "The remaining notes are on the crystal's structure and ground state.", "r²SCAN puts the magnetic metals Cr, Fe and Co too low in energy beside many of their compounds, so one that has been made can seem unstable, most of all where that element is among its competing phases."], "caution": "Some of these results are doubtful; see the notes after them.", "structure": {"cell": {"a": 5.048, "b": 3.614, "c": 6.294, "beta": 90.1}, "sites": [["Co", "1a", 0, 0, 0], ["Co", "1a", 0.4935, 0, 0.012], ["Co", "1b", 0.003, 0.5, 0.4847], ["Co", "1b", 0.4872, 0.5, 0.4663], ["Sb", "1a", 0.7352, 0, 0.6607], ["As", "1a", 0.2351, 0, 0.3251], ["As", "1b", 0.2495, 0.5, 0.8253], ["As", "1b", 0.7557, 0.5, 0.1591]], "relaxed_in": "r²SCAN", "starting_structure": "a calculated one from the Open Quantum Materials Database"}, "values": {"band_gap_eV": 0.0, "sizes_of_the_largest_moments_within_atomic_spheres_μB": {"Co": 1.78}}, "ground_state": {"method": "r²SCAN", "program": "dft", "energy_above_hull_meV_per_atom": 80, "band_gap_eV": 0.0, "band_gap_with_spin_orbit_eV": 0.0, "magnetic_order": "ferrimagnetic"}, "notes_on_the_results": {"notes": ["Neither spin has a gap at the Fermi level in HSE06.", "The moments change markedly in HSE06: one on Co is 1.69 μB, against 0.55 μB in r²SCAN.", "In a metal a hybrid usually overstates the moments of d electrons, so the larger moment needn't be the right one.", "The remaining notes are on the crystal's structure and ground state.", "DFT often gives a metal weak moments that the real one lacks, so this one's may not be real."]}, "run_times": {"this_property": ["HSE06 single point with band energies (8 atoms, 144 k-points, bands at 8 k-points, spin-polarised): 2.1 min on 16 vCPUs (AMD EPYC).", "HSE06 single point (8 atoms, 144 k-points, spin-polarised): 33 s on 16 vCPUs (AMD EPYC).", "Together these used 43 vCPU-minutes."]}}